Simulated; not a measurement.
{"formula": "Ca(ClO4)2·4H2O", "space_group": "P-1", "property": "spin–orbit splittings at the band edges", "method": {"name": "r²SCAN with spin–orbit coupling", "program": "dft", "known_error": "In our tests on 11 semiconductors with no atom heavier than tellurium, r²SCAN's split-off energies were typically 5% under the measured ones (in Carrier and Wei, arXiv:cond-mat/0403409), while its gaps are usually too narrow, and its spin splittings have had only one test against measurement (Sakano et al., arXiv:1205.3005)."}, "notes": ["The bands, and so the gap, were made self-consistent with spin–orbit coupling, with no atom moved.", "The crystal has an inversion, which with time reversal keeps every level twofold, so no band's spins are split.", "Coordinates of k are in the reciprocal axes of the conventional cell.", "The remaining notes are on the crystal's structure and ground state.", "The gap in r²SCAN+rVV10 is typically 20 to 30% too narrow, by our tests."], "structure": {"cell": {"a": 5.329, "b": 7.8, "c": 11.251, "alpha": 81.65, "beta": 90.4, "gamma": 89.54}, "sites": [["Ca", "2i", 0.0105, 0.2673, 0.2583], ["H", "2i", 0.1763, 0.5925, 0.3211], ["H", "2i", 0.1703, 0.996, 0.8827], ["H", "2i", 0.2955, 0.9403, 0.2881], ["H", "2i", 0.2956, 0.8278, 0.9486], ["H", "2i", 0.3153, 0.5875, 0.2018], ["H", "2i", 0.3153, 0.6847, 0.543], ["H", "2i", 0.4312, 0.5591, 0.6494], ["H", "2i", 0.4554, 0.0616, 0.1972], ["Cl", "2i", 0.1818, 0.1656, 0.5837], ["Cl", "2i", 0.2616, 0.3371, 0.9388], ["O", "2i", 0.069, 0.7737, 0.3909], ["O", "2i", 0.0667, 0.2243, 0.9066], ["O", "2i", 0.1852, 0.9777, 0.6051], ["O", "2i", 0.2398, 0.2245, 0.459], ["O", "2i", 0.2395, 0.3597, 0.0636], ["O", "2i", 0.2441, 0.5043, 0.8648], ["O", "2i", 0.2448, 0.886, 0.8695], ["O", "2i", 0.2618, 0.514, 0.2744], ["O", "2i", 0.2744, 0.6138, 0.6178], ["O", "2i", 0.287, 0.0453, 0.2308], ["O", "2i", 0.3645, 0.2311, 0.6594], ["O", "2i", 0.4934, 0.738, 0.0799]], "relaxed_in": "r²SCAN+rVV10", "starting_structure": "a calculated one from the Materials Project"}, "values": {"r²SCAN_gap_without_the_coupling_eV": 6.38, "r²SCAN_gap_with_the_coupling_eV": 6.38, "valence_top_at": "zone-boundary point k = (0.5, 0.5, 0.5)", "conduction_bottom_at": "Γ", "valence_spin_splitting_meV": 0, "valence_spin_splitting_coefficient_α_eV_Å": 0, "conduction_spin_splitting_meV": 0, "conduction_spin_splitting_coefficient_α_eV_Å": 0}, "ground_state": {"method": "r²SCAN+rVV10", "program": "dft", "energy_above_hull_meV_per_atom": 30, "magnetic_order": "none"}, "notes_on_the_results": {"notes": ["Without the coupling, neither edge is a threefold level that lies clear of the other bands, so no split-off energy is given."]}, "run_times": {"this_property": ["r²SCAN single point, 2 runs (46 atoms): 8 s (24 k-points) and 20 s (96 k-points) on 16 vCPUs (AMD EPYC).", "r²SCAN single point with band energies, 2 runs (46 atoms, 24 k-points): 14 s (bands at 29 k-points) and 28 s (bands at 106 k-points) on 16 vCPUs (AMD EPYC).", "r²SCAN+SOC single point with band energies (46 atoms, 24 k-points, with a search for the band edges over many further k-points): 26 s on 16 vCPUs (AMD EPYC).", "Together these used 26 vCPU-minutes."]}}